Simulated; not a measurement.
{"formula": "NiPdCu", "space_group": "I4mm", "property": "electric field gradients and quadrupole couplings", "method": {"name": "r²SCAN", "program": "our DFT code", "known_error": "In our tests on 74 crystals, none a known magnet or with a U, 83 quadrupole couplings lay typically 10% from the measured ones, but small ones can be far off, and in four salts with nearly degenerate d orbitals Fe's Mössbauer splittings were mostly 1.6 to 3 times too large."}, "notes": ["The gradients are for atoms at rest. Vzz is the tensor's principal value of largest size. A coupling is the size of eQVzz/h, for the isotope's tabulated quadrupole moment Q (Stone, IAEA, INDC(NDS)-0833, 2021).", "The gradient at Pd is what is left of large parts that cancel. In our repeats of gradients over 0.3 × 10²¹ V/m² that passed our other checks, our DFT code's and VASP's sizes differed by over a quarter at 3 of 36 sites of Pd and 12 of 55 of Pt.", "The gradient at Ni is less sure than the known error says. In our repeats of gradients over 0.3 × 10²¹ V/m² that passed our other checks, our DFT code's and VASP's sizes differed by over a quarter at 17 of 48 sites of Ni and 12 of 44 of Ir, against 4% of all others.", "The remaining notes are on the crystal's structure and ground state.", "r²SCAN can give a metal moments that are too large, or that the real one lacks, and can choose the wrong order."], "caution": "Some of these results are doubtful; see the notes after them.", "structure": {"cell": {"a": 2.685, "c": 10.353}, "sites": [["Ni", "2a", 0, 0, 0], ["Pd", "2a", 0, 0, 0.3292], ["Cu", "2a", 0, 0, 0.6532]], "relaxed_in": "r²SCAN", "starting_structure": "a calculated one from the Alexandria database"}, "values": {"sites": {"Ni": {"Vzz_1e21_V_per_m2": -1.11, "asymmetry": 0.31, "isotope": "61Ni", "quadrupole_coupling_size_MHz": 4.35, "highest_NQR_line_MHz": 2.21}, "Pd": {"Vzz_1e21_V_per_m2": 1.9, "asymmetry": 0.11, "isotope": "105Pd", "quadrupole_coupling_size_MHz": 30.4, "highest_NQR_line_MHz": 9.1}, "Cu": {"Vzz_1e21_V_per_m2": 0.27, "asymmetry": 0.08, "isotope": "63Cu", "quadrupole_coupling_size_MHz": 1.45, "highest_NQR_line_MHz": 0.727}}}, "ground_state": {"method": "r²SCAN", "program": "our DFT code", "energy_above_hull_meV_per_atom": 110, "magnetic_order": "ferromagnetic", "kind_of_order_is_decided_in_this_method": false}, "notes_on_the_results": {"notes": ["At Cu, a coarser mesh of k-points changes the gradient by 17%.", "Among the atoms of Cu, Vzz lies along 2 different directions.", "By Löwdin's projections, Cu's d orbitals hold 9.75 electrons, and dxy + dx²−y² − (dxz + dyz)/2 − dz² is 0.00, with z along the axis of Vzz. These counts move charge from anions to cations, so they compare only between sites with like neighbours, and to about 0.03 electron. A positive imbalance makes Vzz more positive, but uneven p orbitals, which aren't counted, often outweigh it.", "At Ni and Pd, a coarser mesh of k-points may change the gradient by up to a quarter, or by 0.04 × 10²¹ V/m² where it is small.", "The gradients are those of the magnetic state, whose order, uneven filling of the orbitals or slight distortion can give a site a gradient or an asymmetry that the structure's symmetry forbids. Where it makes a site's atoms differ, the largest is given. Vzz runs from −0.21 to +0.27 at Cu, from −1.11 to −0.74 at Ni and from +1.54 to +1.90 at Pd. An NQR line leaves out the hyperfine field of that order, which would split it.", "The remaining notes are on the crystal's structure and ground state.", "The magnetic order is undecided, since the lowest states are too close to rank with confidence.", "A distortion to a lower symmetry shifts atoms by up to 0.02 Å, which is averaged out in the structure that is given."]}, "run_times": {"this_property": ["Our DFT code, r²SCAN single point with electric field gradients, with its SCF unconverged, 4 runs (12 atoms, spin-polarised): from 7.8 min (640 k-points) to 23 min (1,296 k-points) on 16 vCPUs (AMD EPYC), summing to 62 min.", "Our DFT code, r²SCAN single point with electric field gradients, 2 runs (12 atoms, spin-polarised): 4.3 min (640 k-points) and 9.6 min (1,296 k-points) on 32 vCPUs.", "Our DFT code, r²SCAN single point, with its SCF unconverged (12 atoms, 1,600 k-points, spin-polarised): 19 min on 16 vCPUs (AMD EPYC).", "Our DFT code, r²SCAN single point (12 atoms, 1,600 k-points, spin-polarised): 22 min on 32 vCPUs (Intel Xeon).", "Together these used 41 vCPU-hours."]}}